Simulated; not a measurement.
{"formula": "Ca2Ti7O16", "space_group": "R-3", "property": "barrier to an ion's migration", "of": {"ion": "O", "charge": -2, "mechanism": "vacancy", "path": "the easiest"}, "method": {"name": "r²SCAN in a supercell, on paths from nudged elastic bands in the learned potential PET-MAD", "program": "The DFT code, with UPET 0.3.1 and ASE 3.30 for the paths", "known_error": "For doubly charged ions in crystals without moments we have compared only four barriers with measurements, which plain r²SCAN missed by 0.1 to 0.3 eV, three of them too low."}, "notes": ["The barrier is the least energy, above the lowest form of one isolated vacancy, at which the hops that were found join into an endless path. The energy to make the vacancy, its binding to other defects, and zero-point motion are left out.", "The supercell has 100 atoms and repeats every 10.8 Å, with the crystal's lattice held. The vacancy is made by removing O²⁻, against a uniform background charge, so no polaron goes with it.", "The potential's own figures come from structures that the learned potential PET-MAD relaxed and DFT didn't. The potential was trained on r²SCAN, and has no notion of charge.", "An element's sites are numbered in the order in which the structure lists them.", "The search follows a limited number of forms and hops, and can miss a lower path.", "Fixed settings of the search for hops, unless a run says otherwise: BFGS relaxes the defect's forms to 0.015 eV/Å or for 150 steps, whichever comes first. Each hop is first relaxed halfway along, in up to 5 of the roomiest ways past the atoms in between. Only hops that may bear on a barrier, and a few more, get a band, by one of those ways. Another way gets one only if its middle lies below that band's top, so a lower way can be missed. A band starts with 5 to 9 images between its ends, and has springs of 1 eV/Å² and the improved tangent. FIRE moves it to 0.3 eV/Å or for 25 steps, and then, with its top image climbing and looser limits for the others, to 0.04 eV/Å or for 80 steps. A band that passes a resting place is split there. A top image that hasn't settled is then moved on its own, by BFGS. A hop is given up if its ends relax to other places, if over 0.12 eV/Å is left on its top image, or if an atom jumps over 2.2 Å between images. In a larger cell BFGS relaxes each form and saddle to 0.01 eV/Å or for 110 steps, with a saddle kept from moving along its unstable mode, or along its band if none is found. It counts as lost there if its fastest atom's distance to one of its 4 nearest neighbours changes by over 0.3 Å. Any band still running 120 minutes into the search is stopped, and so is any relaxation at 180 minutes.", "Fixed settings of the denser bands in PET-MAD: up to 12 hops that still have no saddle, and may decide the easiest path or the barrier that was asked for, get such bands from two starts, and keep the lower. Those have 7 to 35 images between their ends, whatever number the run has set, and springs of 5 eV/Å². FIRE moves them whole for up to 250 steps, and only then do their top images climb, by BFGS. They are given up 220 minutes into the search, and in this potential the search's other two limits on time are 180 minutes longer than usual.", "Fixed settings of DFT's correction of a hop: it takes up to 10 quasi-Newton steps, which start from the potential's force constants and move no atom over 0.2 Å. They end once the next is predicted to change the energy by under 0.02 eV, or 0.06 after the last that is allowed, and that change is added. A saddle whose first forces reach 0.15 eV/Å (rms) is also tested by a step off it, if any step is left.", "The remaining notes are on the crystal's structure and ground state.", "The gap in r²SCAN is typically 20 to 30% too narrow, by our tests."], "structure": {"cell": {"a": 6.033, "c": 24.752}, "sites": [["Ca", "6c", 0, 0, 0.3327], ["Ti", "3a", 0, 0, 0], ["Ti", "18f", 0.0006, 0.3767, 0.1157], ["O", "6c", 0, 0, 0.2341], ["O", "6c", 0, 0, 0.428], ["O", "18f", 0.0087, 0.7285, 0.9573], ["O", "18f", 0.0186, 0.7327, 0.1367]], "relaxed_in": "r²SCAN", "starting_structure": "a guess, made by putting other elements into another crystal's structure, and relaxing or resizing it with learned potentials"}, "values": {"barrier_eV": 1.39, "path_crosses_the_crystal": "in the ab plane", "hops_calculated_in_DFT": [{"between": "O4 and O4", "length_Å": 2.46, "saddle_above_the_lowest_form_eV": 1.39}], "energy_above_the_lowest_form_eV": {"O2": 0.0, "O4": 1.02}, "neighbours_of_the_moving_ion": {"at_the_limiting_saddle": "2 Ti at 1.85 Å and 4 O at 2.48 to 2.55 Å", "nearest_other_atom_there": "Ti at 2.92 Å", "nearest_Ti_there_had_they_not_moved": "1.71 Å", "nearest_Ti_when_it_is_on_its_lattice_site": "4 at 2.01 to 2.20 Å"}, "by_the_learned_potential_alone": {"barrier_without_size_correction_eV": 1.26, "energies_along_the_limiting_hop_without_size_correction_eV": [0.93, 1.04, 1.2, 1.26, 1.2, 1.04, 0.94], "limiting_hop_bows_by_Å": 0.0}}, "ground_state": {"method": "r²SCAN", "program": "dft", "energy_above_hull_meV_per_atom": 43, "magnetic_order": "none"}, "notes_on_the_results": {"notes": ["As the potential relaxes it in this supercell, without DFT, the vacancy is lowest at O2. It is 0.89 eV higher at O4, 1.55 eV higher at O3 and 1.69 eV higher at O1.", "The path also needs 1 other kind of hop, with a lower saddle, which this calculation left to the potential.", "The barrier isn't corrected for the strain between the defect and its periodic copies, which is often worth 0.1 eV. The potential's correction, from a cell of 200 atoms (12.1 Å), wasn't applied, since its energies shift there against each other by up to 0.19 eV, which for an anion's vacancy may come from a change of its charge in the potential, and not from strain. With the larger cell's energies, the potential's own barrier would go from 1.26 to 1.07 eV. No elastic band was run there, and its forms and saddles were only relaxed again, so one of them may have turned into another.", "On the potential's vacancy and saddle, r²SCAN found forces of 0.17 eV/Å (rms). Relaxing them in r²SCAN moved atoms by up to 0.05 Å. That took 1 step for the vacancy and 1 step for the saddle.", "Of 22 candidate hops, the potential has a finished band for 8. With no correction for the cell's size, it has the limiting hop's top at 1.26 eV. The lowest hops that this calculation left to the potential are one from O2 to O4, of 2.37 Å, with its top at 0.95 eV; one from O2 to O3, of 2.58 Å, at 1.56 eV; one from O4 to O4, of 2.59 Å, at 1.61 eV. Those with no finished band include one from O3 to O1, of 2.58 Å, whose roughly relaxed middle lies at 2.30 eV.", "Joining hops into one network in all three directions takes 2.35 eV, by a calculation that rests partly on structures which only the potential relaxed.", "In the supercell the potential has 1.26 eV for the saddle that limits its own easiest path, and on the same structures, with no atom moved, a second potential, PET-OMat, has 1.25 eV."]}, "run_times": {"this_property": ["The learned potential PET-MAD, relaxations and nudged elastic bands for a vacancy's hops, then single points of the smaller cell in PET-OMat (99 atoms, at least 8 paths, minima and saddles relaxed again with 199 atoms): 51 min on 16 vCPUs (AMD EPYC).", "The learned potential PET-MAD, finite-difference Hessian to precondition DFT's steps, 3 runs (99 atoms): 2.1 min each on 4 vCPUs (AMD EPYC), summing to 6.4 min.", "r²SCAN single point, 7 runs (99 atoms, 1 k-point, charged cell): 26 to 29 s each on 4 vCPUs (AMD EPYC), summing to 3.2 min.", "Together these used 14 vCPU-hours."]}}